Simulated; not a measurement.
{"formula": "Ca2CdSb2", "space_group": "Pnma", "property": "spin–orbit splittings at the band edges", "method": {"name": "r²SCAN with spin–orbit coupling", "program": "dft", "known_error": "In our tests on 11 semiconductors with no atom heavier than tellurium, r²SCAN's split-off energies were typically 5% under the measured ones (in Carrier and Wei, arXiv:cond-mat/0403409), while its gaps are usually too narrow, and its spin splittings have had only one test against measurement (Sakano et al., arXiv:1205.3005)."}, "notes": ["The bands, and so the gap, were made self-consistent with spin–orbit coupling, with no atom moved.", "The crystal has an inversion, which with time reversal keeps every level twofold, so no band's spins are split.", "The remaining notes are on the crystal's structure and ground state.", "Without spin–orbit coupling, a narrow gap in r²SCAN+rVV10 of a compound of Sb, Te, Hg or Tl can be too wide as well as too narrow.", "With spin–orbit coupling a gap in r²SCAN+rVV10 is usually too narrow, so it needn't be nearer the real one than the gap without."], "caution": "The crystal's structure or ground state is in some doubt; see the notes after the results.", "structure": {"cell": {"a": 7.263, "b": 4.609, "c": 17.493}, "sites": [["Ca", "4c", 0.0365, 0.25, 0.2273], ["Ca", "4c", 0.2242, 0.25, 0.4466], ["Cd", "4c", 0.1359, 0.25, 0.6513], ["Sb", "4c", 0.2455, 0.25, 0.071], ["Sb", "4c", 0.2436, 0.25, 0.8166]], "relaxed_in": "r²SCAN+rVV10", "starting_structure": "a measured one from the Crystallography Open Database"}, "values": {"r²SCAN_gap_without_the_coupling_eV": 0.61, "r²SCAN_gap_with_the_coupling_eV": 0.47, "valence_top_at": "Γ", "conduction_bottom_at": "Γ", "valence_spin_splitting_meV": 0, "valence_spin_splitting_coefficient_α_eV_Å": 0, "conduction_spin_splitting_meV": 0, "conduction_spin_splitting_coefficient_α_eV_Å": 0}, "ground_state": {"method": "r²SCAN+rVV10", "program": "dft", "energy_above_hull_meV_per_atom": 0, "magnetic_order": "none"}, "notes_on_the_results": {"notes": ["Without the coupling, the valence edge at Γ has three levels within 259 meV. With it, the second pair of levels there lies 169 meV lower than the first, and the third 655 meV lower. The closest fit to one threefold level has a split-off energy of 541 meV. That doesn't count as a value, since without the coupling another level lies 457 meV lower, and the coupling here may be strong enough to mingle the two.", "Without the coupling, the conduction edge isn't a threefold level that lies clear of the other bands, so it gets no split-off energy.", "The remaining notes are on the crystal's structure and ground state.", "The ground state's band edges weren't searched for again with spin–orbit coupling, so its gap with that may be too wide."]}, "run_times": {"this_property": ["r²SCAN single point (20 atoms, 16 k-points): 15 s on 4 vCPUs (AMD EPYC).", "r²SCAN single point (20 atoms, 80 k-points): 13 s on 16 vCPUs (AMD EPYC).", "r²SCAN single point with band energies (20 atoms, 48 k-points, bands at 53 k-points): 24 s on 16 vCPUs (AMD EPYC).", "r²SCAN single point with band energies (20 atoms, 48 k-points, bands at 4 k-points): 23 s on 4 vCPUs (AMD EPYC).", "r²SCAN+SOC single point with band energies (20 atoms, 24 k-points, with a search for the band edges over many further k-points): 40 s on 16 vCPUs (AMD EPYC).", "Together these used 23 vCPU-minutes."]}}